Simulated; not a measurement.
{"formula": "Sr2LaGaO5", "space_group": "Fmmm", "property": "point defect", "of": {"defect": "La on Sr's site", "site": ["Sr", "8g", 0.1734, 0, 0]}, "method": {"name": "HSE06 supercell at one k-point, with the atoms held where r²SCAN left them after a search in PBEsol, and corrected for its size", "program": "VASP 6.6.1, with our DFT code for the band gap and the permittivities, and pydefect 0.10.1 for the correction"}, "notes": ["This La has its usual valence at a charge of +1, so at −1 and −3 the last electrons may be trapped on the host's atoms beside it. Only the nearest neighbours are listed, so longer bonds may be left out.", "The remaining notes are on the crystal's structure and ground state.", "The gap in r²SCAN is typically 20 to 30% too narrow, by our tests."], "caution": "Some of these results are doubtful; see the notes after them.", "values": {"host_band_gap_eV": 4.99, "stable_charges": null, "transition_levels": [{"charges": "+1/-1", "above_valence_band_eV": null, "below_conduction_band_eV": null}, {"charges": "-1/-3", "above_valence_band_eV": null, "below_conduction_band_eV": null}]}, "structure": {"cell": {"a": 9.583, "b": 9.702, "c": 11.353}, "sites": [["Sr", "8f", 0.25, 0.25, 0.25], ["Sr", "8g", 0.1734, 0, 0], ["La", "8h", 0, 0.3208, 0], ["Ga", "8i", 0, 0, 0.2486], ["O", "8e", 0.25, 0.25, 0], ["O", "16m", 0, 0.1474, 0.1463], ["O", "16n", 0.1429, 0, 0.356]], "relaxed_in": "r²SCAN", "starting_structure": "a calculated one from the Materials Project"}, "ground_state": {"method": "r²SCAN", "program": "our DFT code", "energy_above_hull_meV_per_atom": 4, "magnetic_order": "none"}, "notes_on_the_results": {"notes": ["Charges from +1 to −3 were calculated, in a supercell of 72 atoms whose images lie 9.7 Å apart. There, at one mean-value k-point, away from Γ, VASP relaxed 21 defect structures with PBEsol, and then, with r²SCAN, the best at each charge that the defect held. A relaxation stops, often at its first step in the second functional, once it is predicted to gain under 4 meV more in the first or 8 meV in the second, and that gain is counted. One that runs out of steps may have up to 50 meV left. The size correction (after Kumagai and Oba) uses a static permittivity of 36 to 53 by axis. Of two sites it is on the one that is lowest at a charge of +1, by 0.24 eV in PBEsol. Its other charges were started only there, and on another site its levels may differ.", "VASP then ran HSE06 on six of the defect's structures and on the perfect cell, with the atoms held. Those are the states that were stable in r²SCAN or might become so, with any other spin that lay lowest in PBEsol but that neither of the two could hold, and the hybrid hasn't tested any other charge. The valence-band top is the perfect cell's highest level, moved by r²SCAN's step from its k-point to the true top, and the gap of 5.0 eV is HSE06's by our DFT code.", "The study in r²SCAN has these doubts. At a charge of 0 the electron settles on La, whose empty 4f levels r²SCAN puts too low, so that charge's energy and levels aren't settled. Whether a charge more negative than 0 is stable isn't known, since that turns on an energy that this method can't give. The hybrid ran only on its structures, so a level beside a charge of 0 isn't settled here either.", "As the Fermi level rises through the gap, the defect's charge seems to go from +1 to −1, then −3. (+1/−1) isn't settled: at a charge of 0, the study in r²SCAN, with self-interaction taken out, traps its electron, and the hybrid binds it less than that study does, and by under 0.6 eV if at all, on a structure from that study. Whatever that state's energy, the charges +1 and −1 cross 4.20 eV above the valence-band top and 0.79 eV below the conduction-band bottom, so the donor level is at least that deep. The charge of −1 may not be stable at all, since the state at a charge of 0 may lie lower. (−1/−3) isn't settled, and came out 4.41 eV above the valence-band top and 0.58 eV below the conduction-band bottom. It takes more than one electron at once (negative U), and there the charge −2 lies 0.41 eV higher.", "Counting from the valence-band top, the study from r²SCAN's energies, in the same gap, has (+1/0) at 4.14 eV; (0/−1) at 4.24 eV; (−1/−3) at 4.38 eV. That study's energy at a charge of 0 isn't plain r²SCAN's, whose self-interaction tends to spread a carrier. The trapped electron's energy is taken from its orbital, as calculated in the same structure without that carrier. Not all of that study's levels are settled.", "At a charge of +1, it has 8 O at 2.35 to 2.80 Å, where Sr had 8 O at 2.40 to 2.75 Å. At a charge of −1, it has 8 O at 2.34 to 2.81 Å, where Sr had 8 O at 2.40 to 2.75 Å, and one O atom has moved 0.9 Å off its site. At a charge of −3, it has 7 O at 2.24 to 2.77 Å, where Sr had 8 O at 2.40 to 2.75 Å (of which 1 O is now 3.13 Å away), and lies 0.3 Å off the site, and 2 O atoms have moved 0.9 to 1.0 Å off their sites.", "With self-interaction taken out, the study in r²SCAN traps an electron 0.85 eV from the conduction-band bottom, at a charge of 0. Methods can differ by half an eV or more on such a carrier, even on one structure.", "At a charge of −2 and −3 at least one starting structure didn't settle, or rearranged the whole cell, and is left out. Where La has a partly filled d or f shell, its levels are less sure, since its structures and spins come from semilocal functionals, and a hybrid too can misplace such a shell. Much of the conduction-band bottom lies on La, whose 4f levels r²SCAN misplaces, so the defect's levels are less sure than usual.", "These further numbers aren't settled. A state at a charge of 0 isn't counted, since a carrier is bound less than in r²SCAN with its self-interaction taken out. If it is counted, then by HSE06's own states, at +1, 0, −1, −2 and −3, the metastable (+1/0) lies 0.38 eV below the conduction-band bottom.", "HSE06 often makes so wide a gap too narrow, by a few tenths of an eV or, in the widest, by over 2 eV, so levels may lie further from one edge or both than is given, and one just inside the true gap may be missed."], "on_the_method": {"known_error": "This sort of defect wasn't checked systematically, but donors' levels deeper than 0.1 eV were 0.3 eV from measured ones on average, and anion vacancies' 0.5 eV."}}, "run_times": {"this_property": ["Our DFT code, r²SCAN single point (18 atoms, 32 k-points): 14 s on 4 vCPUs (Intel Xeon).", "Our DFT code, HSE06 single point with band energies (18 atoms, 3×3×3 k-mesh, bands at 2 k-points): 72 s on 16 vCPUs (Intel Xeon).", "Our DFT code, r²SCAN single point with band energies (18 atoms, 75 k-points, bands at 4 k-points): 26 s on 4 vCPUs (Intel Xeon).", "Our DFT code, r²SCAN DFPT Γ-point phonons, permittivity and Born charges with their ground state (18 atoms, 32 k-points, further k-points of its own for the field's response): 35 s on 16 vCPUs (AMD EPYC).", "pydefect, finite-size charge corrections, 33 runs: 2 to 4 s each on 4 vCPUs, summing to 74 s.", "Its runs, timed or not, include those on the perfect crystal, and the semilocal search for the defect's structures."]}}